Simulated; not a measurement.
{"formula": "YAu3Zn3", "space_group": "R-3", "property": "optical response and colour of a metal", "method": {"name": "r²SCAN", "program": "dft", "known_error": "In our tests on 21 metals, its reflectance near 633 nm missed the measured one by 4 percentage points in the median, but by 19 to 28 in copper, TiN and AuAl₂, and in an earlier test by 38 in VN."}, "notes": ["The spectrum is that of independent particles, without local fields or spin–orbit coupling. The free electrons' damping isn't calculated, but taken as 0.1 eV. The transitions between bands are smeared by 0.1 eV, and their lifetimes, which would smooth peaks and dips, are left out.", "A reflectance is a flat surface's at normal incidence, and the colour is that of its mirror reflection in daylight. They and ε are means over polarisations. The film is free-standing and has that mean ε, and the sunlight is AM1.5G. The sphere is far smaller than the wavelength, and a value for a range is a mean over photon energy.", "r²SCAN puts the filled d bands of Au too high, so any transitions from them begin too low, in a true metal by some tenths of an eV.", "The lowest plasmon is taken as the first energy at which ε₁ rises through zero with an ε₂ under 2, or under 5 if that zero is sharp. The strongest peak of energy loss can lie far higher. Over 8 eV ε₁ often grazes zero, so the plasmon can be many eV wide, and another zero could have counted. Its energy hasn't been tested against measurement."], "values": {"unscreened_plasma_energy_of_free_electrons_eV": 3.56, "polarisation_of_plasmon_and_onset": "none, as they are those of the mean ε", "lowest_plasmon_eV": 12.0, "interband_onset_eV": null, "reflectance_percent": {"450 nm": 58, "550 nm": 62, "633 nm": 61, "650 nm": 60}, "permittivity_at_633_nm": {"ε1": -2.9, "ε2": 27}, "interband_ε2": {"0.5 eV": 57, "0.75 eV": 55, "1 eV": 39, "1.25 eV": 36, "1.5 eV": 33, "2 eV": 27, "3 eV": 14, "5 eV": 5.9}, "plasmonic_quality_−ε1/ε2_at_633_nm": 0.11, "colour_CIELAB": {"L*": 83, "a*": -1, "b*": 3, "C*": 4}, "sunlight_absorbed_by_an_opaque_piece_percent": 38, "daylight_through_a_10_nm_film_percent": 19, "width_of_hyperbolic_range_eV": 0.0, "absorption_of_a_small_sphere_in_water_um2_per_um3": {"400 to 700 nm": 14, "700 to 1350 nm": 4.1}, "mean_interband_ε2_from_800_to_2500_nm": 44}, "structure": {"cell": {"a": 6.94, "c": 18.625}, "sites": [["Y", "6c", 0, 0, 0.1616], ["Au", "18f", 0.0036, 0.243, 0.5691], ["Zn", "18f", 0.0196, 0.4176, 0.374]], "relaxed_in": "r²SCAN", "starting_structure": "a calculated one from the Alexandria database"}, "ground_state": {"method": "r²SCAN", "program": "dft", "energy_above_hull_meV_per_atom": 74, "magnetic_order": "none"}, "notes_on_the_results": {"notes": ["The free electrons' plasma energy is 3.56 eV (3.5 across c and 3.6 along c). The mean ε₁ first rises through zero at 0.47 eV, but with an ε₂ of 65 that is too damped to count as a plasmon. The lowest zero that is sharp, or has little loss, is the plasmon at 12.00 eV.", "Up to 8 eV, the mean ε₂ of the transitions between bands has a local peak of 61 at 0.6 eV. It is already over 1 at 0.3 eV, the lowest energy that is looked at, so no onset is given. A clear window, in which it stays under 1 just above the plasmon, is looked for only where the plasmon lies under 5 eV.", "At 633 nm, depending on the polarisation, it reflects 59% across c and 64% along c, a contrast of 5 points.", "The absorption of a small sphere of it in water has no strong, clear peak between 0.5 and 5 eV, but rises to 84 μm² per μm³ by 5 eV. The sphere's plasmon needs ε₁ near −3.5 and a small ε₂.", "From 0.70 eV to 1.47 eV, ε₁ is negative for one polarisation and positive for another, and that is the widest of several such stretches. But to count as hyperbolic it has to be larger in size than ε₂ in both, and no such range is 0.05 eV wide. Within that stretch it comes nearest at 1.20 eV, where ε is 10 + 35i across c and −12 + 39i along c."]}, "run_times": {"this_property": ["r²SCAN single point with independent-particle optics (14 atoms, 320 k-points, 192 bands, k·p interpolation between the k-points): 53 s on 16 vCPUs (AMD EPYC)."]}}